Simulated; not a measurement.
{"title": "SiH₃(g) + H* → SiH₄(g), at a surface Ge atom on H-covered Ge(110)", "sort": "abstraction by a radical", "process": "epitaxy on Ge from the vapour, or its doping, pretreatment or contamination", "equation": "SiH₃(g) + H* → SiH₄(g)", "surface": "H-covered Ge(110): unreconstructed. Each dangling bond bears H. The site is a surface Ge atom. In the equation, * marks a group on the surface.", "molecules": ["the silyl radical"], "series": [{"series": "abstraction by a radical, as the reaction changes (crystal: Ge; face: (110); cover of the other sites: H; at a surface Ge atom)", "what_changes": "the reaction", "here": "SiH₃(g) + H* → SiH₄(g)"}, {"series": "abstraction by a radical, as the crystal changes (reaction: SiH₃(g) + H* → SiH₄(g); face: (110); cover of the other sites: H)", "what_changes": "the crystal", "here": "Ge, at a surface Ge atom"}, {"series": "abstraction by a radical, as the face changes (reaction: SiH₃(g) + H* → SiH₄(g); crystal: Ge; cover of the other sites: H; at a surface Ge atom)", "what_changes": "the face", "here": "(110)"}], "method": {"slab": "The slab has 5 atomic layers, and was built at the bulk's r²SCAN+rVV10 lattice constants. Its lowest layer is held, as is the underside's ending of H. The top's reconstruction and cover were chosen, and weren't tested against others. For this record DFT relaxed all but the 24 held atoms of the slab's 84 (Ge₆₀H₂₄), in a periodic cell of 12.00 by 11.31 Å at 90° (1.36 nm²) that is 27.5 Å high.", "dft": "Plane-wave PAW DFT in our DFT code, with a cutoff of 510 eV (around which the plane waves fade out), a 2×2 mesh of k-points shifted from Γ by 0.5 and 0.5 of a step, Gaussian smearing of 0.02 eV and a dipole correction. Each gas is one molecule in a box, at the same cutoff. Structures were converged on r²SCAN+rVV10's own forces, to 0.03 eV/Å unless a doubt says otherwise, by our optimiser, in which a learned potential only chooses the next point. Each energy is then a single point with a search for lower electronic states, magnetic ones included. The values in HSE06-D3(BJ), rev-vdW-DF2 and RPBE are such single points on r²SCAN+rVV10's structures, and not those methods' own minima or saddles. RPBE has no dispersion term, so can put a state that dispersion binds, as it does a large adsorbed molecule, far too high.", "search": "Paths were searched with the potential PET-MAD (PET-MAD-S 1.6, learned from r²SCAN without spin), with D3(BJ) added. From 1 choice of reacting atoms it relaxed 105 poses with the bonds half made, tried to climb from 14 of them to saddles, and drove the bonds from 10 other starts, and found 11 paths, repeats included. One of the lowest paths was then tried in DFT. A lower path, or another reaction altogether, may exist. Any barrier between the gas and the path's start wasn't searched for in DFT.", "clusters": "A value “on a cluster” is the slab's in HSE06-D3(BJ), plus the named method's less HSE06-D3(BJ)'s on H13Ge4Si, which is cut from each structure around the reacting atoms, with H on its 7 cut bonds. A gas is its own cluster. Those runs are our DFT code's, all-electron and scalar-relativistic, with the functionals in x2c-TZVPPall with added diffuse functions, and with no counterpoise correction. CCSD(T) is on restricted Hartree–Fock orbitals, with a frozen core and frozen natural orbitals, in x2c-TZVPPall, and MP2 adds the step to x2c-QZVPPall with diffuse functions, without extrapolating. Whatever the cluster leaves out, such as most of a molecule's binding by dispersion, stays the hybrid's. As a test of the cut, the change from r²SCAN+rVV10 to HSE06-D3(BJ) in the reaction energy differs by 0.01 eV between cluster and slab, or 1% of that value.", "zero_point_terms": "They are harmonic, from the vibrations of 11 atoms at and around the reacting bonds, with all the others held. Each is for r²SCAN+rVV10's own states, and needn't suit a method whose value is between others.", "warnings": "The optimiser's points go through the program's interface for dynamics, which can warn of a trajectory's energy whenever the search jumps to an unrelated structure. A real change of electronic state at a given structure shows against its single point, and is then listed as a doubt."}, "known_errors": ["This sort of step missed our check against measurements. Against 3 measured activation energies for an H atom to take hydrogen from silicon or diamond, with zero-point terms added and the lowest of our mechanisms for each, r²SCAN+rVV10 was off by 0.15 eV on average (131% of their mean size), and too low in each. Most of that error is diamond's, as silicon has almost no barrier.", "In 94 random steps of this kind, a second search with two to four times the tries found a path more than 0.1 eV lower, or one with no barrier, in 6, where barriers averaged 1.0 eV. Six slower ones hadn't ended, and neither search can find a mechanism that wasn't among its routes.", "On our structures, mostly of non-metals, VASP's single points repeated 133 of r²SCAN+rVV10's barriers to 0.008 eV on average (1% of their mean size), and 159 reaction energies to 0.012 eV (1%). A finer k-mesh moved such values by under 0.01 eV on average (under 1%), and by 0.17 eV at most.", "Energies are electronic ones, extrapolated to no smearing, with no zero-point, thermal or entropy terms and no spin–orbit coupling. They hold for this slab and coverage, and the slab's size wasn't varied for this case."], "doubts": ["Some of these results are doubtful; see the notes after them."], "reacting_bonds": {"site_and_mechanism": "the radical bonds to the H atom", "bonds_to_form": ["Si85–H83"], "bonds_to_break": ["Ge8–H83"]}, "outcome": "No barrier was found along this path. DFT followed it downhill to the reacted state. It starts 0.12 eV below the reactants apart, with the gas's nearest atom 2.7 Å from one of the surface's. The gas can also stay whole, as the adsorbed complex, and the barrier from that is unknown. The path's largest rise is from the path's end to the products apart.", "values": [{"quantity": "barrier from the path's start to its end", "definition": "No saddle was found, in r²SCAN+rVV10. The other methods didn't test that.", "eV": {"r²SCAN+rVV10": 0.0}}, {"quantity": "largest rise", "definition": "Each method's own largest rise from one state to a later one, between the reactants and the products, among the states that it calculated, but for the adsorbed complex. In r²SCAN+rVV10 it's from the path's end to the products apart.", "eV": {"r²SCAN+rVV10": 0.15, "CCSD(T) on a cluster": 0.19, "HSE06-D3(BJ)": 0.22, "rev-vdW-DF2": 0.15, "RPBE": 0.0, "ωB97M-V on a cluster": 0.19}, "agreement": "The slab's 3 methods with dispersion span 0.07 eV, or 47% of r²SCAN+rVV10's value.", "zero_point_term_to_add_eV": {"r²SCAN+rVV10": -0.03}}, {"quantity": "adsorption energy", "definition": "The energy of the adsorbed complex less that of the reactants apart. It's negative where the gas binds, before it reacts. Only places near the reacting sites were searched.", "eV": {"r²SCAN+rVV10": -0.16, "CCSD(T) on a cluster": null, "HSE06-D3(BJ)": -0.26, "rev-vdW-DF2": -0.25, "RPBE": 0.26, "ωB97M-V on a cluster": null}, "agreement": "The slab's 3 methods with dispersion agree on the sign, and span 0.10 eV, or 62% of r²SCAN+rVV10's value. RPBE, without dispersion, has the opposite sign to r²SCAN+rVV10.", "zero_point_term_to_add_eV": {"r²SCAN+rVV10": 0.07}}, {"quantity": "reaction energy", "definition": "The energy of the products apart less that of the reactants apart. It's negative where the step releases energy. The surface after was relaxed from this path's end, and may not be in its lowest form.", "eV": {"r²SCAN+rVV10": -0.82, "CCSD(T) on a cluster": -0.87, "HSE06-D3(BJ)": -0.84, "rev-vdW-DF2": -0.95, "RPBE": -0.94, "ωB97M-V on a cluster": -0.95}, "agreement": "The slab's 3 methods with dispersion agree on the sign, and span 0.13 eV, or 16% of r²SCAN+rVV10's value. RPBE, without dispersion, has the same sign as r²SCAN+rVV10.", "zero_point_term_to_add_eV": {"r²SCAN+rVV10": 0.07}}, {"quantity": "reaction energy before anything leaves", "definition": "The energy of the path's end less that of the reactants apart.", "eV": {"r²SCAN+rVV10": -0.97, "CCSD(T) on a cluster": -1.06, "HSE06-D3(BJ)": -1.07, "rev-vdW-DF2": -1.1, "RPBE": -0.86, "ωB97M-V on a cluster": -1.14}, "agreement": "The slab's 3 methods with dispersion agree on the sign, and span 0.13 eV, or 13% of r²SCAN+rVV10's value. RPBE, without dispersion, has the same sign as r²SCAN+rVV10.", "zero_point_term_to_add_eV": {"r²SCAN+rVV10": 0.1}}, {"quantity": "desorption energy of what leaves", "definition": "The energy of the products apart less that of the path's end. It includes the surface's relaxation afterwards, and no barrier to it was searched for.", "eV": {"r²SCAN+rVV10": 0.15, "CCSD(T) on a cluster": 0.19, "HSE06-D3(BJ)": 0.22, "rev-vdW-DF2": 0.15, "RPBE": -0.08, "ωB97M-V on a cluster": 0.19}, "agreement": "The slab's 3 methods with dispersion agree on the sign, and span 0.07 eV, or 47% of r²SCAN+rVV10's value. RPBE, without dispersion, has the opposite sign to r²SCAN+rVV10.", "zero_point_term_to_add_eV": {"r²SCAN+rVV10": -0.03}}], "notes": ["CCSD(T) on a cluster gave no energy for the adsorbed complex. A closed shell or a doublet on the cluster can't stand for the slab's spin.", "ωB97M-V on a cluster gave no energy for the adsorbed complex. A closed shell or a doublet on the cluster can't stand for the slab's spin."], "states": {"about": "All of these are r²SCAN+rVV10's, unless a key names another method. An atom's number is its place in the cell, and a bonded neighbour is any atom within about 1.3 times the sum of the covalent radii, which at a saddle can be a mere contact. Energies count from the surface before the step, with any arriving gas far away. Stiff vibrations are the harmonic ones above 1300 cm⁻¹, of the atoms around the reacting bonds alone. Bader's charges are left out where their basins were doubtful, and on a slab with covalent bonds between like atoms, where their signs can mislead. Löwdin's are on another scale, and are too positive by the electrons that their orbitals miss, as their mean shows. Atoms' moments are Hirshfeld's. A slab's gap and edges are those of the whole thin slab at its k-points, surface states and underside included, so they aren't the material's own. Those points omit Γ, so they can overstate even the slab's gap, and serve only to compare states. Where a molecule has no bound empty level, its LUMO is a state of its box. The dipole is the whole cell's, and is positive where its positive end is on top.", "in_order": [{"state": "the surface before the step", "is": "a minimum", "lengths_Å": {"Ge8–H83": 1.54}, "stiff_vibrations_per_cm": [2039, 2039, 2045], "bonded_neighbours_Å": {"Ge8": "H83 1.54, Ge5 2.43, Ge4 2.43, Ge20 2.44", "H83": "Ge8 1.54"}, "loewdin_charges_e": {"Ge8": 0.09, "H83": -0.02, "mean of all atoms": 0.03}, "gap_eV": {"r²SCAN+rVV10": 2.12, "HSE06-D3(BJ)": 2.48}, "band_edges_from_the_vacuum_eV": {"r²SCAN+rVV10": {"highest_filled": -4.96, "lowest_empty": -2.84}, "HSE06-D3(BJ)": {"highest_filled": -5.13, "lowest_empty": -2.65}}, "dipole_e_Å": 0.01}, {"state": "the arriving gas", "is": "a molecule of SiH₃", "stiff_vibrations_per_cm": [2203, 2240, 2241], "bonded_neighbours_Å": {"Si85": "H88 1.48, H86 1.48, H87 1.48"}, "loewdin_charges_e": {"Si85": 0.39, "mean of all atoms": 0.05}, "moments_muB": {"molecule": 1.0, "Si85": 0.86}, "homo_lumo_gap_eV": {"r²SCAN+rVV10": 2.72, "HSE06-D3(BJ)": 3.07}}, {"state": "the adsorbed complex", "is": "a minimum off the path, the lowest that was found with the gas whole, which may lie at another site", "energy_eV": -0.16, "lengths_Å": {"Si85–Ge8": 2.4, "Si85–Ge4": 3.48}, "stiff_vibrations_per_cm": [1817, 1993, 2042, 2198, 2213, 2238], "bonded_neighbours_Å": {"Ge4": "H84 1.55, Ge16 2.43, Ge7 2.43, Ge8 2.93", "Ge8": "H83 1.58, Si85 2.40, Ge5 2.44, Ge20 2.47, Ge4 2.93", "Si85": "H87 1.48, H88 1.49, H86 1.49, Ge8 2.40"}, "loewdin_charges_e": {"Ge4": 0.06, "Ge8": -0.01, "Si85": 0.45, "mean of all atoms": 0.03}, "moments_muB": {"cell": 1.0, "Ge4": 0.38}, "gap_eV": {"r²SCAN+rVV10": 0.65, "HSE06-D3(BJ)": 0.94}, "dipole_e_Å": -0.01, "other_bonds_since_the_reactants": "Ge8–Si85 formed"}, {"state": "the path's start", "is": "no minimum, but the point from which DFT's free relaxation began, as the potential's search placed it", "energy_eV": -0.12, "lengths_Å": {"Si85–H83": 3.03, "Ge8–H83": 1.55}}, {"state": "the path's end", "is": "a minimum", "energy_eV": -0.97, "lengths_Å": {"Si85–H83": 1.48, "Ge8–H83": 3.25}, "stiff_vibrations_per_cm": [2038, 2041, 2215, 2230, 2233, 2235], "bonded_neighbours_Å": {"Ge8": "Ge5 2.43, Ge4 2.43, Ge20 2.44", "H83": "Si85 1.48", "Si85": "H87 1.48, H86 1.48, H88 1.48, H83 1.48"}, "loewdin_charges_e": {"Ge8": 0.01, "H83": -0.09, "Si85": 0.54, "mean of all atoms": 0.03}, "moments_muB": {"cell": 1.0, "Ge8": 0.52}, "gap_eV": {"r²SCAN+rVV10": 0.83, "HSE06-D3(BJ)": 1.16}, "dipole_e_Å": -0.02}, {"state": "the surface after the step", "is": "a minimum", "stiff_vibrations_per_cm": [2039, 2042], "bonded_neighbours_Å": {"Ge8": "Ge4 2.43, Ge5 2.43, Ge20 2.44"}, "loewdin_charges_e": {"Ge8": 0.01, "mean of all atoms": 0.03}, "moments_muB": {"cell": 1.0, "Ge8": 0.53}, "gap_eV": {"r²SCAN+rVV10": 0.83, "HSE06-D3(BJ)": 1.16}, "band_edges_from_the_vacuum_eV": {"r²SCAN+rVV10": {"highest_filled": -4.87, "lowest_empty": -4.04}, "HSE06-D3(BJ)": {"highest_filled": -5.02, "lowest_empty": -3.86}}, "dipole_e_Å": -0.02}, {"state": "the leaving gas", "is": "a molecule of SiH₄", "lengths_Å": {"Si85–H83": 1.48}, "stiff_vibrations_per_cm": [2237, 2242, 2243, 2243], "bonded_neighbours_Å": {"H83": "Si85 1.48", "Si85": "H87 1.48, H83 1.48, H86 1.48, H88 1.48"}, "loewdin_charges_e": {"H83": -0.08, "Si85": 0.56, "mean of all atoms": 0.05}, "homo_lumo_gap_eV": {"r²SCAN+rVV10": 8.81, "HSE06-D3(BJ)": 9.02}}]}, "structures": {"about": "Positions in Å of the reacting groups and the atoms that hold them, with the vacuum along +z. The slab is periodic in its plane, so two bonded atoms may be printed a cell apart. The minima and saddles are r²SCAN+rVV10's.", "the path's start": "Ge4 1.98 4.26 15.20; Ge5 5.97 4.26 15.20; Ge8 3.97 5.64 15.19; Ge20 3.98 7.08 13.22; H83 3.98 6.54 16.45; Si85 3.26 6.86 19.38; H86 2.32 5.74 19.11; H87 2.68 8.15 18.92; H88 3.62 6.92 20.82", "the path's end": "Ge4 2.01 4.27 15.21; Ge5 5.99 4.27 15.21; Ge8 4.00 5.67 15.23; Ge20 4.00 7.07 13.24; H83 2.37 6.31 17.97; Si85 1.31 6.21 19.00; H86 0.48 5.01 18.74; H87 0.46 7.42 18.96; H88 1.94 6.09 20.34"}, "notes_on_the_results": {"doubts": ["In the adsorbed complex the surface's own atoms have moments of 0.9 μB in all, which the surface before the step lacks. The values include that change."]}, "run_times": ["relaxations with the learned potential PET-MAD and D3(BJ) (84 atoms): 24 s on 8 vCPUs (AMD EPYC).", "search for the step's paths with the learned potential PET-MAD and D3(BJ) (88 atoms): 1,440 s on 16 vCPUs (AMD EPYC).", "r²SCAN+rVV10 relaxation in our DFT code, with the learned potential PET-MAD choosing the steps, 3 runs (83 to 88 atoms): 66 to 960 s each on 16 vCPUs (AMD EPYC, Intel Xeon).", "r²SCAN+rVV10 single point in our DFT code, with a search for lower electronic states, 5 runs (83 to 88 atoms): 258 to 1,420 s each on 16 vCPUs (AMD EPYC, Intel Xeon).", "r²SCAN+rVV10 relaxation of a molecule in our DFT code, with the learned potential PET-MAD choosing the steps, 2 runs (4 to 5 atoms): 36 to 56 s each on 8 vCPUs (AMD EPYC, Intel Xeon).", "r²SCAN+rVV10 single point of a molecule in our DFT code, with a search for lower electronic states, 2 runs (4 to 5 atoms): 18 to 32 s each on 8 vCPUs (AMD EPYC, Intel Xeon).", "r²SCAN+rVV10 search for saddles and their ends in our DFT code, with the learned potential PET-MAD choosing the steps (88 atoms): 1,578 s on 16 vCPUs (AMD EPYC).", "rev-vdW-DF2 single point of a molecule in our DFT code, with a search for lower electronic states, 2 runs (4 to 5 atoms): 13 to 30 s each on 8 vCPUs (AMD EPYC, Intel Xeon).", "RPBE single point of a molecule in our DFT code, with a search for lower electronic states, 2 runs (4 to 5 atoms): 8 to 20 s each on 8 vCPUs (AMD EPYC, Intel Xeon).", "HSE06-D3(BJ) single point of a molecule in our DFT code, with a search for lower electronic states, 2 runs (4 to 5 atoms): 10 to 38 s each on 8 vCPUs (AMD EPYC, Intel Xeon).", "rev-vdW-DF2 single point in our DFT code, with a search for lower electronic states (84 atoms): 66 s on 16 vCPUs (AMD EPYC).", "RPBE single point in our DFT code, with a search for lower electronic states (84 atoms): 137 s on 16 vCPUs (Intel Xeon).", "HSE06-D3(BJ) single point in our DFT code, with a search for lower electronic states (84 atoms): 19 s on one H200.", "rev-vdW-DF2 single points on 3 structures in our DFT code, with a search for lower electronic states (88 atoms): 699 s on 16 vCPUs (AMD EPYC).", "RPBE single points on 3 structures in our DFT code, with a search for lower electronic states (88 atoms): 1,538 s on 16 vCPUs (Intel Xeon).", "HSE06-D3(BJ) single points on 3 structures in our DFT code, with a search for lower electronic states (88 atoms): 66 s on one H100.", "r²SCAN+rVV10 force constants by finite differences in our DFT code, 4 runs (83 to 88 atoms): 658 to 3,891 s each on 16 vCPUs (AMD EPYC, Intel Xeon).", "r²SCAN+rVV10 force constants by finite differences in our DFT code, 2 runs (4 to 5 atoms): 109 to 141 s each on 8 vCPUs (AMD EPYC, Intel Xeon).", "single points of a molecule or a capped cluster in HSE06-D3(BJ), ωB97M-V, r²SCAN+rVV10, in a triple-zeta basis, in our DFT code, 5 runs (4 to 18 atoms): 4 to 27 s each on 8 vCPUs (AMD EPYC).", "CCSD(T) of a molecule or a capped cluster in a triple-zeta basis, with MP2 in a quadruple-zeta one, in our DFT code, 3 runs (13 to 18 atoms): 47 to 286 s each on 16 vCPUs (AMD EPYC, Intel Xeon 6975P-C).", "CCSD(T) of a molecule or a capped cluster in a triple-zeta basis, with MP2 in a quadruple-zeta one, in our DFT code, 2 runs (4 to 5 atoms): 4 to 5 s each on 8 vCPUs (AMD EPYC)."]}